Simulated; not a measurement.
{"material": "amorphous Ge₂₉As₂₂Te₄₉", "nominal_atomic_percent": {"As": 22.0, "Ge": 29.0, "Te": 49.0}, "how_its_cells_were_made": "A learned potential (a NEP) cooled 6 melts of about 100 atoms (starting temperature 1200 K) at 0.7 K/ps, under 0.3 GPa, and another, PET-MAD, annealed them. VASP, in r²SCAN+rVV10 without spin, then relaxed each glass's atoms and volume at 0 K. The melts were cooled under a load, which was chosen to bring six trial glasses near their measured densities. So fast a quench leaves more disorder than a real glass has, and the composition may really crystallise or unmix.", "cell": "Number 3 of 6. One cell's values scatter about the glass's.", "atoms_in_the_cell": {"As": 22, "Ge": 29, "Te": 49}, "structure": {"method": "A learned potential's quench, last relaxed in r²SCAN+rVV10 by our DFT code.", "cubic_cell_side_angstrom": 14.691, "positions_angstrom": {"As": [[12.74, 5.39, 3.27], [13.2, 2.1, 2.63], [6.76, 12.03, 3.48], [10.93, 4.47, 9.84], [13.9, 6.53, 5.11], [11.21, 3.84, 5.9], [14.03, 9.47, 7.37], [0.45, 12.68, 10.34], [13.48, 11.86, 6.8], [9.42, 3.59, 11.61], [3.7, 5.45, 0.49], [0.72, 13.5, 2.2], [4.91, 7.46, 1.21], [4.89, 10.0, 6.82], [2.0, 13.14, 0.08], [10.81, 2.75, 8.09], [10.61, 13.99, 3.46], [6.64, 13.83, 6.71], [11.58, 11.38, 12.46], [5.39, 10.1, 4.25], [6.28, 11.88, 1.05], [11.25, 10.85, 10.06]], "Ge": [[7.03, 8.58, 9.41], [3.73, 11.74, 8.35], [13.2, 5.67, 12.46], [9.87, 12.94, 9.95], [4.74, 0.48, 7.76], [13.65, 0.19, 1.08], [9.93, 5.92, 5.55], [12.64, 8.64, 5.53], [3.87, 4.46, 2.78], [7.56, 13.56, 8.96], [13.86, 12.57, 12.5], [4.65, 0.89, 10.3], [7.98, 4.52, 0.39], [8.42, 2.54, 7.84], [13.24, 4.85, 6.85], [9.8, 1.34, 0.19], [13.67, 5.9, 9.09], [11.57, 4.84, 14.28], [13.06, 12.32, 9.17], [5.45, 8.25, 13.65], [2.02, 3.98, 8.75], [13.64, 8.92, 12.66], [10.83, 11.58, 4.04], [7.23, 4.73, 7.82], [3.82, 11.57, 0.85], [13.91, 6.36, 1.33], [5.33, 1.09, 1.79], [2.17, 0.82, 2.59], [1.45, 7.42, 4.38]], "Te": [[7.36, 5.65, 5.41], [10.53, 6.77, 3.14], [5.03, 6.46, 11.74], [11.83, 14.61, 9.4], [3.06, 10.71, 3.21], [8.75, 10.26, 3.21], [3.22, 1.5, 0.27], [11.28, 13.71, 0.89], [7.98, 8.95, 13.82], [1.58, 9.49, 6.01], [14.33, 4.04, 0.24], [0.81, 7.01, 12.7], [7.39, 10.24, 7.38], [3.75, 6.23, 4.79], [8.62, 6.45, 9.27], [1.89, 0.87, 10.47], [1.87, 10.52, 9.84], [12.13, 7.82, 0.05], [0.18, 11.16, 14.48], [8.29, 0.9, 5.81], [4.6, 2.67, 6.38], [4.31, 14.5, 3.81], [5.3, 12.85, 10.32], [2.64, 13.71, 7.06], [14.27, 0.42, 13.22], [4.49, 8.14, 9.41], [0.07, 2.82, 7.11], [12.22, 7.52, 10.63], [1.79, 3.16, 3.7], [7.03, 14.29, 0.45], [1.39, 6.59, 8.62], [7.87, 1.25, 10.04], [9.61, 13.2, 12.54], [10.88, 11.73, 6.63], [13.52, 3.7, 10.61], [3.72, 10.15, 13.29], [10.69, 2.75, 2.28], [12.94, 10.21, 3.38], [7.88, 10.17, 11.31], [1.95, 3.48, 11.45], [5.58, 4.22, 13.85], [9.17, 5.87, 12.89], [11.37, 2.31, 12.87], [10.58, 7.96, 7.04], [7.37, 6.81, 1.74], [4.79, 4.22, 8.68], [12.81, 0.15, 4.53], [6.28, 3.28, 2.87], [1.28, 7.86, 1.79]]}}, "density": {"method": "The volume that VASP's r²SCAN+rVV10 gave after the learned potential's quench.", "known_error": "It was about 4% under the measured density in 32 chalcogenide glasses and films.", "g_per_cm3": 5.24}, "thermal_conductivity": {"method": "Calculated by the harmonic theory of Allen and Feldman, in r²SCAN+rVV10 without spin, by our plane-wave PAW DFT code. That relaxed the cell's atoms again at its volume, to 0.003 eV/Å, and found its force constants by perturbation theory, at 300 eV and Γ. They were interpolated to 4×4×4 wavevectors. The long-ranged forces of the Born charges are left out in this cell, where the filled and empty levels at that k-point, which may be a defect's, lie within 0.5 eV, and the levels there are smeared by 0.05 eV. A mode's diffusivity sums its couplings to the others by the heat flux, and we gave that sum's delta function a Gaussian's standard deviation of 0.33 meV, which is four spacings of the lower half of the modes. The modes have Bose–Einstein statistics, and the structure is frozen at every temperature. Anharmonicity, the long free paths of sound waves, any electrons' heat and a film's interfaces are left out.", "known_error": "It usually reads low, and it failed its check on changes. For about 35 chalcogenide glasses and films at room temperature, it gave a median of about 0.75 of the measured value, and 0.6 to 1.15 for eight in ten. Most bulk selenides read about 0.7, as did Ge₂Sb₂Te₅, the best-measured film, while one laboratory's films and two Te-rich glasses mostly read high. It followed the changes among bulk Ge–Ga–Se glasses, but among like tellurides it did worse than assuming none. Other temperatures are unchecked, and many such glasses soften or crystallise below 600 K.", "at_300_k_w_per_m_k": 0.134, "along_x_y_and_z_at_300_k_w_per_m_k": [0.141, 0.13, 0.131], "by_temperature_w_per_m_k": {"100 K": 0.124, "150 K": 0.13, "200 K": 0.132, "250 K": 0.133, "300 K": 0.134, "400 K": 0.135, "500 K": 0.135, "600 K": 0.135}}, "run_times": ["r²SCAN+rVV10 relaxation, perturbation theory and Allen–Feldman sums in our DFT code (100 atoms): 986 s on 16 vCPUs (AMD EPYC)."]}